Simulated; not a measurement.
{"formula": "YVO4", "space_group": "I4_1/amd", "property": "point defect", "of": {"defect": "Zr on Y's site"}, "method": {"name": "HSE06 supercell at one k-point, with the atoms relaxed from where r²SCAN left them after a search in PBEsol, and corrected for its size, with r²SCAN's changes of energy in a larger supercell of 96 atoms", "program": "VASP 6.6.1, with our DFT code for the band gap and the permittivities, and pydefect 0.10.1 for the correction", "known_error": "Twenty donors' levels were 0.13 eV from measured ones on average, but the eight deeper than 0.1 eV were 0.3 off and the worst 1.2; those tests had no larger supercell and no relaxation in the hybrid."}, "notes": ["Charges from +2 to −1 were calculated, in a supercell of 48 atoms whose images lie 9.5 Å apart. There, at one mean-value k-point, away from Γ, VASP relaxed twelve defect structures with PBEsol, and then, with r²SCAN, the best at each charge that the defect held. A relaxation stops, often at its first step in the second functional, once it is predicted to gain under 4 meV more in the first or 8 meV in the second, and that gain is counted. One that runs out of steps may have up to 50 meV left. The size correction (after Kumagai and Oba) uses a static permittivity of 9.3 to 14.9 by axis.", "Only the nearest neighbours are listed, so longer bonds may be left out.", "In such a compound of V, HSE06's gap may be too wide as well as too narrow, and the levels' depths err with it.", "The remaining notes are on the crystal's structure and ground state.", "In our tests on thirteen oxides of pentavalent V, the gap in r²SCAN was from 13% narrower than the measured one to 30% wider, and more often wider."], "caution": "The crystal's structure or ground state is in some doubt; see the notes after the results.", "structure": {"origin_choice": 2, "cell": {"a": 7.129, "c": 6.284}, "sites": [["Y", "4a", 0, 0.75, 0.125], ["V", "4b", 0, 0.25, 0.375], ["O", "16h", 0, 0.066, 0.2014]], "relaxed_in": "r²SCAN", "starting_structure": "a measured one from the Crystallography Open Database"}, "values": {"host_band_gap_eV": 4.57, "stable_charges": [1, 0], "further_charges_may_be_stable": true, "transition_levels": [{"charges": "+1/0", "above_valence_band_eV": 3.65, "below_conduction_band_eV": 0.92}], "capture_of_a_carrier": {"charge_before": 0, "captures": "hole", "zero_phonon_line_eV": 3.65, "relaxation_energy_eV": 1.11, "mean_phonon_energy_meV": 83, "huang_rhys_factor": 13.4, "classical_barrier_to_nonradiative_capture_eV": 1.44, "emission_peak_if_radiative_eV": 2.54, "emission_width_at_300_K_eV": 0.75}}, "ground_state": {"method": "r²SCAN", "program": "our DFT code", "energy_above_hull_meV_per_atom": 0, "magnetic_order": "none"}, "notes_on_the_results": {"notes": ["VASP then relaxed the perfect cell and four of the defect's structures in HSE06, on the same lattice. The perfect cell's atoms moved by up to 0.01 Å, which gained 0.09 eV, and the defect's structures were given the same moves beforehand. The valence-band top is the perfect cell's highest level, moved by r²SCAN's step from its k-point to the true top. The gap of 4.57 eV is HSE06's by our DFT code on r²SCAN's structure, plus the 0.08 eV by which relaxing widened it at the cell's k-point.", "With r²SCAN, VASP also relaxed the states that are stable or nearly so in a larger supercell, of 96 atoms whose images lie 11.9 Å apart, and corrected them likewise. That changed their energies by −0.02 eV at +1 and +0.04 eV at 0. HSE06 wasn't run in that cell, and its energies at those charges are given the same changes.", "As the Fermi level rises through the gap, the defect's charge goes from +1 to 0. (+1/0) lies 3.65 eV above the valence-band top and 0.92 eV below the conduction-band bottom. No negative state was found to be stable in the gap (but no starting structure put a second electron into the first one's distortion).", "Counting from the valence-band top, the study from r²SCAN's energies, in HSE06's gap of 4.49 eV on r²SCAN's structure, has (+1/0) at 3.63 eV. That study's energy at a charge of 0 isn't plain r²SCAN's, whose self-interaction tends to spread a carrier. The trapped electron's energy is taken from its orbital, as calculated in the same structure without that carrier.", "At a charge of +1, it has 8 O at 2.18 to 2.33 Å, where Y had 8 O at 2.31 to 2.43 Å. At a charge of 0, with one unpaired electron and 95% of the atoms' spin on one V, it has 8 O at 2.18 to 2.37 Å, where Y had 8 O at 2.31 to 2.43 Å.", "The defect's own relaxation in HSE06 gained 0.00 eV at +1 and 0.52 eV at 0. With self-interaction taken out, the study in r²SCAN traps an electron 0.86 eV from the conduction-band bottom, at a charge of 0. Methods can differ by half an eV or more on such a carrier, even on one structure.", "At a charge of 0 the defect can capture a hole from the valence-band top, which frees 3.65 eV. The atoms then move, by 1.6 amu^½ Å in mass-weighted distance, and give 1.11 eV to phonons, so the emission peaks at 2.54 eV. Of that relaxation, 0.31 eV is the correction for the cell's size, mostly for the ions' polarisation beyond it. The motion and its forces are only those within the cell. By the forces that set off that motion, the phonons' mean energy is 83 meV, and so the Huang–Rhys factor is 13. That makes the band 0.72 eV wide at half its height in the cold, and 0.75 eV at 300 K. The two states' parabolas cross 1.4 eV up, which is the classical barrier to capture without light. Any error in HSE06's gap passes into these energies. Stiff modes rule the phonons' mean energy, so the Huang–Rhys factor is a lower bound. This isn't the light of a transition within Zr's own d or f shells, which wasn't calculated. In our one test, HSE06 put the emission of C in GaN 0.6 eV too low.", "Where Zr has a partly filled d or f shell, its levels are less sure, since its starting structures and spins come from semilocal functionals, and a hybrid too can misplace such a shell. At a charge of −1 the extra electrons spread widely from each of the search's usual starting structures that settled in PBEsol, whose conduction band lies too low. So three distorted starting structures were relaxed again at a k-point where that band lies 0.44 eV higher. None gave a settled structure with those electrons localised in the gap. A DX centre isn't ruled out.", "These further numbers aren't settled. A state at a charge of −1 isn't counted, since a carrier is held only weakly or loosely, and a distortion that wasn't calculated might trap it. If it is counted, then by HSE06's own states, at +1, 0 and −1, the uncounted state at a charge of −1 misses being stable by 0.51 eV. The energy of so spread an electron depends on the cell. At its one k-point, the perfect crystal's lowest empty level lies 0.13 eV above the conduction-band bottom, and the electron gains up to 0.20 eV by exchange with itself.", "The remaining notes are on the crystal's structure and ground state.", "Only estimates put some other structures of this formula higher, so one may still be lower. They rest on stored DFT results in our DFT code's r²SCAN and our DFT code's r²SCAN+rVV10, shifted by a fit to the scale of our DFT code's r²SCAN. Only the shift depends on structures that a learned potential relaxed."]}, "run_times": {"this_property": ["Our DFT code, r²SCAN single point (12 atoms, 4×4×4 k-mesh): 3 s on 4 vCPUs (Intel Xeon 6975P-C).", "Our DFT code, HSE06 single point with band energies (12 atoms, 32 k-points, bands at 1 k-point): 10 s on 16 vCPUs (AMD EPYC 9R45).", "Our DFT code, r²SCAN single point with band energies (12 atoms, 5×5×5 k-mesh, bands at 4 k-points): 7 s on 4 vCPUs (Intel Xeon 6975P-C).", "Our DFT code, r²SCAN DFPT Γ-point phonons, permittivity and Born charges with their ground state (12 atoms, 4×4×4 k-mesh, further k-points of its own for the field's response): 44 s on 4 vCPUs (Intel Xeon).", "pydefect, finite-size charge corrections, 22 runs: 2 to 4 s each on 4 vCPUs, summing to 55 s.", "Its runs, timed or not, include those on the perfect crystal, and the semilocal search for the defect's structures."]}}